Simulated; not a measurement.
{"material": "amorphous Al₅₄Hf₄₆ oxide", "family": "amorphous high-κ oxides", "design": {"base": "Al", "second": "Hf", "second_percent": 46, "third": null, "third_percent": 0, "fourth": null, "fourth_percent": 0, "nitrogen": 0}, "nominal_atomic_percent": {"Al": 19.78, "Hf": 16.85, "O": 63.37}, "method": "One cell of this glass, which learned potentials quenched from the melt and DFT then relaxed. One cell's values scatter about the glass's. Springs kept the hot anions from pairing. So fast a quench leaves more disorder than a real glass has, and the composition may really crystallise or unmix. VASP then calculated the cells in r²SCAN+rVV10 at one k-point, without spin. A cell counts as relaxed if no force is over 0.15 eV/Å. A learned potential proposes how the ions follow a strain or a field, and directions in which it slides are pinned. That can leave one cell's modulus a fifth too high. The moduli are Voigt's averages, an upper bound. Neighbours are counted within 1.32 times the cation's usual distance to its three nearest anions, and their means are over the cations. The mean bond length averages each kind of bond's median. The formation energy is from the elements' crystals and molecules, whose runs had their own cutoff and k-meshes, with no correction. The electrons' responses are plain r²SCAN's. The spectrum is of independent electrons on a finer mesh, with the empty bands raised by HSE06's shift. Tauc's line is fitted where α is 30,000 to 200,000 per cm, and no gap is given where it ends well below the cells' lowest transitions. The index is at 633 nm, from ε∞ in a finite field, with that spectrum's dispersion.", "check_against_measurements": {"summary": "Against measurements on dense films and bulk glasses of oxides and oxynitrides, this method's mean error, and its root-mean-square error in a change, were: density 1% low and 5% (45 cases); Young's modulus 18% low and 21% (29 cases); index 1% high and 3% (34 cases); dielectric constant κ 3% low and 37% (76 cases); Tauc gap 13% low and 23% (31 cases, and 1 with no value). Over amorphous materials of all sorts, they were 1% high and 2% for 50 bond lengths, and 1% high and 13% for 53 coordination numbers. No formation energy or thermal conductivity was compared.", "properties": {"density": {"bar": "met", "least_change_taken_as_resolved": "12%"}, "Young's modulus": {"bar": "missed, with an error in a change of 21% (23% among films), against a bar of 11% and 64% for predicting no change", "least_change_taken_as_resolved": "26%"}, "refractive index": {"bar": "missed, with an error in a change of 4.1% among films, against a bar of 3.5% and 19% for predicting no change", "least_change_taken_as_resolved": "7%"}, "dielectric constant κ": {"bar": "missed, with an error in a change of 37% (45% among films), against a bar of 15% and 90% for predicting no change", "least_change_taken_as_resolved": "57%"}, "Tauc gap": {"bar": "missed, with an error in a change of 23%, against a bar of 9% and 39% for predicting no change", "least_change_taken_as_resolved": "26%"}, "mean bond length": {"bar": "missed, with an error in a change of 2.7% among films, against a bar of 2% and 22% for predicting no change", "least_change_taken_as_resolved": "4%"}, "mean coordination number": {"bar": "missed, with an error in a change of 13% (15% among films), against a bar of 10% and 69% for predicting no change", "least_change_taken_as_resolved": "17%"}}}, "atoms_in_the_cell": {"Al": 20, "Hf": 17, "O": 64}, "density_g_per_cm3": 6.558, "youngs_modulus_gpa": 155.079, "mean_coordination": 5.568, "mean_bond_length_angstrom": 1.975, "formation_energy_ev_per_atom": -3.47, "bulk_modulus_gpa": 137.438, "shear_modulus_gpa": 59.103, "failures": [], "structure_from_the_learned_potential": {"cubic_cell_side_angstrom": 10.545, "positions_angstrom": {"Al": [[3.353, 9.375, 4.08], [8.992, 3.072, 5.995], [6.324, 9.882, 3.581], [5.188, 6.916, 4.959], [8.595, 9.841, 1.084], [10.053, 0.361, 6.231], [6.447, 1.651, 5.553], [9.418, 5.748, 7.52], [6.827, 2.392, 0.682], [4.337, 0.537, 1.587], [3.832, 3.663, 5.127], [8.025, 8.376, 5.659], [3.68, 3.055, 1.884], [4.708, 5.842, 1.203], [10.187, 5.76, 2.229], [3.462, 9.455, 9.475], [5.332, 9.179, 6.697], [2.767, 4.812, 9.812], [8.192, 3.182, 8.966], [7.508, 7.292, 2.83]], "Hf": [[6.428, 4.341, 3.631], [2.524, 0.761, 6.501], [6.055, 8.545, 0.109], [8.63, 8.319, 8.738], [8.633, 1.788, 3.096], [1.226, 7.855, 7.124], [0.5, 3.244, 0.278], [7.154, 0.422, 8.115], [1.078, 0.238, 1.614], [0.433, 0.36, 9.057], [1.662, 4.107, 7.198], [4.489, 6.774, 8.545], [1.024, 2.982, 4.149], [2.423, 6.056, 3.954], [10.539, 8.791, 4.069], [8.026, 5.91, 0.219], [2.029, 7.537, 0.912]], "O": [[9.167, 0.061, 7.902], [3.22, 6.378, 2.048], [8.639, 4.165, 7.495], [9.667, 2.435, 9.562], [1.844, 9.452, 3.127], [7.455, 9.809, 9.81], [0.101, 8.691, 8.551], [6.931, 1.933, 9.401], [1.435, 3.768, 9.118], [7.077, 9.049, 2.206], [4.658, 10.16, 3.094], [1.75, 6.244, 10.146], [4.516, 5.273, 4.723], [2.831, 1.293, 1.953], [7.399, 4.089, 10.292], [3.244, 5.228, 7.988], [9.115, 9.717, 5.33], [3.795, 7.673, 4.181], [6.237, 6.779, 1.37], [5.143, 7.297, 6.668], [8.429, 5.893, 2.27], [5.699, 0.493, 6.644], [0.753, 4.908, 3.25], [7.43, 3.192, 2.222], [4.483, 5.269, 10.107], [0.1, 3.709, 5.882], [9.967, 4.913, 0.689], [2.087, 9.452, 0.283], [1.865, 1.276, 4.693], [0.907, 9.663, 6.016], [2.272, 4.651, 5.353], [10.076, 10.213, 0.197], [2.452, 0.038, 8.457], [5.149, 2.057, 1.269], [5.019, 9.208, 8.508], [5.481, 2.953, 4.901], [6.563, 7.081, 9.312], [8.103, 3.519, 4.534], [3.711, 9.763, 5.782], [1.211, 7.321, 5.001], [8.462, 8.025, 0.417], [9.786, 10.187, 2.66], [4.703, 10.12, 0.228], [7.24, 9.017, 7.237], [7.755, 1.95, 6.733], [3.213, 2.689, 6.577], [3.027, 3.358, 3.524], [0.471, 7.343, 2.249], [9.085, 6.336, 9.126], [7.863, 0.958, 1.359], [6.297, 8.737, 4.934], [8.765, 7.762, 4.024], [1.304, 1.417, 10.514], [6.599, 6.336, 4.043], [0.658, 1.417, 7.238], [0.612, 5.909, 7.35], [5.024, 4.397, 2.156], [0.069, 2.279, 2.335], [8.872, 7.231, 6.762], [2.843, 7.974, 8.19], [7.063, 0.828, 4.102], [4.099, 7.75, 10.444], [2.524, 3.818, 0.782], [9.743, 1.649, 4.924]]}}, "structure_relaxed_by_dft": {"cubic_cell_side_angstrom": 10.52, "positions_angstrom": {"Al": [[3.336, 9.346, 4.069], [8.963, 3.062, 5.983], [6.302, 9.856, 3.57], [5.178, 6.906, 4.945], [8.566, 9.817, 1.066], [10.042, 0.365, 6.223], [6.419, 1.649, 5.535], [9.407, 5.723, 7.488], [6.809, 2.386, 0.679], [4.317, 0.543, 1.587], [3.824, 3.649, 5.119], [8.009, 8.354, 5.638], [3.673, 3.057, 1.879], [4.693, 5.833, 1.2], [10.151, 5.757, 2.233], [3.455, 9.43, 9.45], [5.317, 9.15, 6.681], [2.752, 4.794, 9.775], [8.16, 3.165, 8.942], [7.483, 7.274, 2.811]], "Hf": [[6.43, 4.332, 3.611], [2.541, 0.758, 6.49], [6.035, 8.532, 0.109], [8.614, 8.287, 8.717], [8.615, 1.768, 3.088], [1.231, 7.826, 7.101], [0.491, 3.246, 0.296], [7.135, 0.411, 8.091], [1.063, 0.256, 1.62], [0.444, 0.363, 9.042], [1.652, 4.053, 7.183], [4.481, 6.751, 8.532], [1.014, 2.984, 4.142], [2.444, 6.015, 3.939], [0.001, 8.763, 4.059], [8.008, 5.889, 0.216], [2.014, 7.523, 0.896]], "O": [[9.156, 0.077, 7.883], [3.205, 6.359, 2.033], [8.606, 4.149, 7.478], [9.635, 2.433, 9.554], [1.835, 9.436, 3.116], [7.456, 9.774, 9.791], [0.107, 8.669, 8.52], [6.906, 1.912, 9.384], [1.417, 3.754, 9.104], [7.052, 9.028, 2.195], [4.638, 10.137, 3.091], [1.733, 6.223, 10.114], [4.492, 5.268, 4.723], [2.818, 1.309, 1.962], [7.371, 4.068, 10.27], [3.227, 5.211, 7.963], [9.109, 9.686, 5.33], [3.789, 7.651, 4.15], [6.215, 6.772, 1.372], [5.132, 7.271, 6.656], [8.388, 5.855, 2.279], [5.666, 0.491, 6.626], [0.75, 4.897, 3.236], [7.415, 3.176, 2.211], [4.467, 5.259, 10.081], [0.079, 3.717, 5.867], [9.936, 4.927, 0.685], [2.077, 9.441, 0.27], [1.895, 1.29, 4.68], [0.927, 9.657, 6.002], [2.254, 4.62, 5.347], [10.055, 10.191, 0.201], [2.462, 0.046, 8.438], [5.132, 2.058, 1.267], [5.02, 9.183, 8.496], [5.461, 2.941, 4.86], [6.549, 7.061, 9.297], [8.082, 3.495, 4.517], [3.7, 9.713, 5.771], [1.224, 7.297, 4.988], [8.458, 7.99, 0.427], [9.747, 10.179, 2.661], [4.689, 10.099, 0.233], [7.226, 8.992, 7.218], [7.729, 1.938, 6.712], [3.24, 2.682, 6.577], [3.014, 3.389, 3.507], [0.456, 7.34, 2.245], [9.061, 6.31, 9.089], [7.836, 0.951, 1.352], [6.275, 8.716, 4.929], [8.74, 7.749, 4.0], [1.306, 1.426, 10.494], [6.581, 6.329, 4.034], [0.679, 1.442, 7.22], [0.624, 5.89, 7.335], [5.016, 4.391, 2.149], [0.073, 2.273, 2.323], [8.862, 7.211, 6.735], [2.842, 7.968, 8.174], [7.047, 0.814, 4.099], [4.077, 7.734, 10.424], [2.513, 3.817, 0.781], [9.735, 1.646, 4.915]]}}, "run_times": ["melt and quench on the learned potential PET-MAD-S 1.6 (with VASP's single points, to correct its pressure), 6 runs (101 atoms): 4,055 to 6,193 s each on 4 vCPUs (AMD EPYC, Intel Xeon).", "r²SCAN+rVV10 relaxation in VASP, 6 runs (101 atoms): 301 to 980 s each on 16 vCPUs (AMD EPYC).", "r²SCAN response to a field in VASP, 4 runs (101 atoms): 1,013 to 2,770 s each on 16 vCPUs (AMD EPYC, Intel Xeon).", "r²SCAN+rVV10 force constants in VASP, 4 runs (101 atoms): 649 to 679 s each on 16 vCPUs (AMD EPYC).", "r²SCAN+rVV10 elastic constants in VASP, 6 runs (101 atoms): 771 to 1,378 s each on 16 vCPUs (AMD EPYC).", "HSE06 levels in VASP, 4 runs (101 atoms): 131 to 300 s each on 16 vCPUs (AMD EPYC).", "r²SCAN optical spectrum in VASP, 4 runs (101 atoms): 551 to 977 s each on 16 vCPUs (AMD EPYC)."]}